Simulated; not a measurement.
{"formula": "Y2Au3Al4Ge", "space_group": "P-4m2", "property": "optical response and colour of a metal", "method": {"name": "r²SCAN", "program": "dft", "known_error": "In our tests on 21 metals, its reflectance near 633 nm missed the measured one by 4 percentage points in the median, but by 19 to 28 in copper, TiN and AuAl₂, and in an earlier test by 38 in VN."}, "notes": ["The spectrum is that of independent particles, without local fields or spin–orbit coupling. The free electrons' damping isn't calculated, but taken as 0.1 eV. The transitions between bands are smeared by 0.1 eV, and their lifetimes, which would smooth peaks and dips, are left out.", "A reflectance is a flat surface's at normal incidence, and the colour is that of its mirror reflection in daylight. They and ε are means over polarisations. The film is free-standing and has that mean ε, and the sunlight is AM1.5G. The sphere is far smaller than the wavelength, and a value for a range is a mean over photon energy. The dip is the lowest clear local minimum from 390 to 750 nm, and its place is only rough.", "r²SCAN puts the filled d bands of Au too high, so any transitions from them begin too low, in a true metal by some tenths of an eV.", "The lowest plasmon is taken as the first energy at which ε₁ rises through zero with an ε₂ under 2, or under 5 if that zero is sharp. The strongest peak of energy loss can lie far higher. Over 8 eV ε₁ often grazes zero, so the plasmon can be many eV wide, and another zero could have counted. Its energy hasn't been tested against measurement."], "values": {"unscreened_plasma_energy_of_free_electrons_eV": 4.94, "least_unscreened_plasma_energy_over_polarisations_eV": 3.27, "polarisation_of_plasmon_and_onset": "across c", "lowest_plasmon_eV": 14.32, "interband_onset_eV": null, "reflectance_percent": {"450 nm": 52, "550 nm": 51, "633 nm": 49, "650 nm": 50}, "permittivity_at_633_nm": {"ε1": 1.0, "ε2": 17}, "dip_in_reflectance": {"wavelength_nm": 630, "reflectance_percent": 49}, "interband_ε2": {"0.5 eV": 64, "0.75 eV": 43, "1 eV": 33, "1.25 eV": 21, "1.5 eV": 18, "2 eV": 17, "3 eV": 15, "5 eV": 7.0}, "colour_CIELAB": {"L*": 77, "a*": -2, "b*": -1, "C*": 2}, "sunlight_absorbed_by_an_opaque_piece_percent": 39, "daylight_through_a_10_nm_film_percent": 24, "width_of_hyperbolic_range_eV": 0.0, "absorption_of_a_small_sphere_in_water_um2_per_um3": {"400 to 700 nm": 16, "700 to 1350 nm": 6.2}, "mean_interband_ε2_from_800_to_2500_nm": 34}, "structure": {"cell": {"a": 4.282, "c": 10.569}, "sites": [["Y", "2g", 0, 0.5, 0.2492], ["Au", "1a", 0, 0, 0], ["Au", "2g", 0, 0.5, 0.6342], ["Al", "1c", 0.5, 0.5, 0.5], ["Al", "1d", 0, 0, 0.5], ["Al", "2g", 0, 0.5, 0.8636], ["Ge", "1b", 0.5, 0.5, 0]], "relaxed_in": "r²SCAN", "starting_structure": "a calculated one from the Alexandria database"}, "ground_state": {"method": "r²SCAN", "program": "dft", "energy_above_hull_meV_per_atom": 34, "magnetic_order": "none"}, "notes_on_the_results": {"notes": ["The free electrons' plasma energy is 4.94 eV (5.6 across c and 3.3 along c). The plasmon is given for light polarised across c, where the crystal conducts best. That polarisation's ε₁ first rises through zero at 1.94 eV, but with an ε₂ of 14 that is too damped to count as a plasmon. The lowest zero that is sharp, or has little loss, is the plasmon at 14.32 eV.", "For light polarised across c, the ε₂ of the transitions between bands is already over 1 at 0.3 eV, the lowest energy that is looked at, so no onset is given. A clear window, in which it stays under 1 just above the plasmon, is looked for only where the plasmon lies under 5 eV.", "At 633 nm, depending on the polarisation, it reflects 47% across c and 54% along c, a contrast of 7 points.", "The absorption of a small sphere of it in water has no strong, clear peak between 0.5 and 5 eV, but rises to 75 μm² per μm³ by 5 eV. The sphere's plasmon needs ε₁ near −3.5 and a small ε₂.", "From 1.56 eV to 1.94 eV, ε₁ is negative for one polarisation and positive for another, and that is the widest of several such stretches. But to count as hyperbolic it has to be larger in size than ε₂ in both, and no such range is 0.05 eV wide. Within that stretch it comes nearest at 1.84 eV, where ε is −2.8 + 14i across c and 3.1 + 21i along c."]}, "run_times": {"this_property": ["r²SCAN single point with independent-particle optics (10 atoms, 294 k-points, 147-point k-mesh for the optics, 121 bands, k·p interpolation between the k-points): 68 s on 4 vCPUs (AMD EPYC)."]}}